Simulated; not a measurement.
{"material": "amorphous Ta₀.₆Ge₀.₄O₂.₃ on Ge", "family": "amorphous insulators on silicon, germanium and other cubic channels", "design": {"channel": "Ge", "host": "Ta", "guest": "Ge", "share": 0.4, "nitrogen": 0}, "what": "one cell of amorphous Ta₀.₆Ge₀.₄O₂.₃", "formula": "Ta18Ge12O69", "method": "Quenched from the melt with the learned potential PET-MAD, which also gave the vibrations, and relaxed with its cell in r²SCAN (our DFT code). The gap with vibrations is from one snapshot, so its difference from the gap at rest is noisy. A gap is at Γ. It passes over one filled level for every 20 anions, and up to as many empty ones that are spread over fewer than ten atoms. The optical permittivity is from r²SCAN in VASP.", "check_against_measurements": {"summary": "This method failed its check, against internal photoemission from one group on 12 channels and photoemission from seven groups on silicon. Between channels, a change in the insulator's conduction edge over the channel's valence edge was 0.68 eV off (root mean square), where 0.5 was allowed and predicting no change gives 0.70. A change of insulator was 0.69 eV off for electrons, against 0.64, and 0.87 for holes, against 0.92. Without silica, both were about twice as far off as predicting no change. Against internal photoemission, the conduction edges of insulators other than silica lay 0.5 eV too low on silicon, on average, and 0.5 eV too high on germanium. Barriers for holes were 0.7 eV too high on average, and Al₂O₃'s and HfO₂'s on silicon 0.9 to 2.3 eV too high. Nine of the alloy channels weren't compared, SiGe among them. The channel's gap, which the barrier for electrons subtracts, is unchecked, as are the density, the permittivity and the bonds.", "properties": {}}, "caveats": ["By our own rule, a cell is partly crystallised if its cations' strongest Bragg peak is over half a perfect crystal's. Glassy ones have 0.15 to 0.4 of it, and some lie between.", "The hybrid's gaps of these glasses can miss those of real films by about 2 eV either way. Silica's is 9.9 eV against a measured 8.9 (Afanas'ev and Stesmans, 2000)."], "quench_ps": 14.4, "partly_crystallised": false, "density_g_cm3": 5.65, "optical_permittivity_zz": 3.394, "gap_ev": {"r2scan": 4.08, "hse06": 5.2, "dielectric_dependent_pbe0": 6.403, "dielectric_dependent_pbe0_with_vibrations": 6.181}, "cations": {"Ge": {"anions_around": 4.083, "median_bond_angstrom": 1.745}, "Ta": {"anions_around": 5.556, "median_bond_angstrom": 1.941}}, "largest_force_left_ev_angstrom": 0.049, "structure_from_learned_potential": {"lattice_angstrom": [[11.529, 0.0, 0.0], [0.0, 11.529, 0.0], [0.0, 0.0, 11.529]], "sites_fractional": [["O", 0.5502, 0.6125, 0.644], ["Ge", 0.6766, 0.1857, 0.0553], ["Ta", 0.3319, 0.7727, 0.6858], ["O", 0.9337, 0.6374, 0.5512], ["O", 0.8654, 0.0785, 0.5712], ["O", 0.016, 0.9436, 0.2003], ["O", 0.1227, 0.4639, 0.2578], ["Ge", 0.5637, 0.6118, 0.4935], ["O", 0.0315, 0.2586, 0.8263], ["O", 0.2336, 0.7599, 0.8234], ["Ta", 0.3418, 0.0213, 0.0319], ["O", 0.4315, 0.4718, 0.114], ["O", 0.065, 0.1512, 0.0103], ["O", 0.3751, 0.0009, 0.8712], ["O", 0.6947, 0.4704, 0.0538], ["Ta", 0.274, 0.4459, 0.1855], ["O", 0.2747, 0.3598, 0.4885], ["O", 0.2769, 0.5918, 0.9751], ["Ta", 0.7661, 0.4067, 0.7388], ["O", 0.6981, 0.561, 0.4502], ["O", 0.949, 0.3047, 0.3222], ["Ta", 0.5642, 0.9077, 0.4931], ["O", 0.4683, 0.0373, 0.1279], ["O", 0.6853, 0.1129, 0.1885], ["Ta", 0.0397, 0.995, 0.0488], ["O", 0.6034, 0.0677, 0.5435], ["O", 0.4379, 0.8956, 0.5917], ["O", 0.4013, 0.391, 0.6605], ["Ta", 0.1713, 0.2631, 0.9305], ["O", 0.8405, 0.4256, 0.59], ["Ge", 0.19, 0.7106, 0.2655], ["O", 0.5687, 0.9532, 0.331], ["O", 0.3183, 0.5827, 0.729], ["O", 0.9925, 0.0822, 0.3565], ["O", 0.5586, 0.2772, 0.0437], ["O", 0.0848, 0.6932, 0.3732], ["O", 0.5009, 0.2423, 0.4196], ["Ta", 0.6045, 0.6697, 0.7936], ["O", 0.8845, 0.9593, 0.9945], ["O", 0.8948, 0.5292, 0.3426], ["O", 0.118, 0.9586, 0.4754], ["Ta", 0.9628, 0.1841, 0.7055], ["Ge", 0.081, 0.6501, 0.5183], ["O", 0.6235, 0.317, 0.6235], ["O", 0.1629, 0.5285, 0.5451], ["Ta", 0.1408, 0.9939, 0.3068], ["Ge", 0.2996, 0.4995, 0.8557], ["O", 0.2356, 0.1784, 0.7857], ["Ta", 0.9136, 0.1935, 0.4348], ["O", 0.2959, 0.6036, 0.2529], ["O", 0.6588, 0.0808, 0.946], ["Ta", 0.3286, 0.5079, 0.5666], ["O", 0.7335, 0.5704, 0.7516], ["O", 0.7034, 0.8644, 0.5734], ["Ta", 0.5388, 0.4366, 0.0028], ["O", 0.4532, 0.5147, 0.4547], ["O", 0.7835, 0.9836, 0.7787], ["O", 0.7503, 0.2257, 0.4281], ["O", 0.2303, 0.8559, 0.3004], ["O", 0.8584, 0.4256, 0.874], ["Ta", 0.0891, 0.9164, 0.6238], ["Ge", 0.6222, 0.2125, 0.5073], ["O", 0.0391, 0.0385, 0.7267], ["Ta", 0.3374, 0.2315, 0.4232], ["O", 0.1164, 0.8889, 0.9576], ["Ge", 0.8126, 0.9487, 0.6356], ["O", 0.9388, 0.4501, 0.109], ["Ta", 0.3428, 0.0843, 0.7233], ["Ge", 0.5076, 0.3222, 0.7389], ["O", 0.478, 0.1757, 0.7552], ["Ge", 0.8268, 0.4035, 0.0208], ["Ge", 0.6002, 0.9863, 0.1886], ["Ta", 0.2252, 0.7532, 0.9855], ["O", 0.342, 0.844, 0.0413], ["O", 0.204, 0.0163, 0.1323], ["O", 0.6896, 0.7926, 0.8654], ["O", 0.009, 0.2476, 0.5609], ["Ge", 0.8418, 0.5371, 0.4845], ["O", 0.1335, 0.7185, 0.1231], ["O", 0.1376, 0.7552, 0.6171], ["Ta", 0.736, 0.9369, 0.9343], ["O", 0.8159, 0.2418, 0.7385], ["O", 0.6219, 0.3747, 0.8299], ["O", 0.6629, 0.8941, 0.0853], ["O", 0.9344, 0.8591, 0.6274], ["Ge", 0.9762, 0.4378, 0.2557], ["O", 0.5531, 0.7511, 0.4387], ["O", 0.2, 0.3683, 0.059], ["O", 0.2984, 0.1753, 0.9958], ["O", 0.1865, 0.4043, 0.8373], ["O", 0.5454, 0.5863, 0.9145], ["O", 0.3394, 0.6823, 0.5494], ["O", 0.2394, 0.1192, 0.3417], ["O", 0.4662, 0.7681, 0.776], ["O", 0.2496, 0.9347, 0.6861], ["O", 0.3343, 0.1348, 0.5617], ["O", 0.4162, 0.3989, 0.8833], ["O", 0.8105, 0.2535, 0.041], ["O", 0.3276, 0.3259, 0.2725]]}, "structure_after_r2scan": {"lattice_angstrom": [[11.8, -0.072, 0.22], [-0.072, 11.711, -0.333], [0.22, -0.333, 11.144]], "sites_fractional": [["O", 0.5447, 0.5997, 0.6539], ["Ge", 0.6682, 0.189, 0.0539], ["Ta", 0.354, 0.8056, 0.7051], ["O", 0.9338, 0.6161, 0.5659], ["O", 0.8679, 0.0872, 0.5637], ["O", 0.0173, 0.9415, 0.2082], ["O", 0.1189, 0.4768, 0.2518], ["Ge", 0.5595, 0.6184, 0.5003], ["O", 0.0247, 0.2502, 0.8455], ["O", 0.2554, 0.7491, 0.8233], ["Ta", 0.3415, 0.0099, 0.0238], ["O", 0.4297, 0.4772, 0.115], ["O", 0.0687, 0.1305, 0.0135], ["O", 0.373, 0.9808, 0.8564], ["O", 0.6939, 0.4704, 0.0627], ["Ta", 0.2732, 0.4532, 0.1866], ["O", 0.2669, 0.3563, 0.5013], ["O", 0.2634, 0.577, 0.9866], ["Ta", 0.7606, 0.403, 0.7299], ["O", 0.6984, 0.5827, 0.4566], ["O", 0.9591, 0.3198, 0.3313], ["Ta", 0.5664, 0.9205, 0.4921], ["O", 0.4639, 0.0283, 0.1216], ["O", 0.6654, 0.1217, 0.1911], ["Ta", 0.0391, 0.9783, 0.0496], ["O", 0.6039, 0.0794, 0.5301], ["O", 0.4471, 0.9356, 0.6153], ["O", 0.4194, 0.3849, 0.6372], ["Ta", 0.172, 0.2416, 0.9339], ["O", 0.83, 0.4124, 0.5677], ["Ge", 0.1849, 0.7148, 0.2754], ["O", 0.562, 0.9445, 0.3243], ["O", 0.306, 0.5508, 0.7388], ["O", 0.0115, 0.1059, 0.3551], ["O", 0.5564, 0.2814, 0.042], ["O", 0.0767, 0.7019, 0.3847], ["O", 0.5054, 0.2478, 0.4086], ["Ta", 0.6102, 0.6673, 0.7983], ["O", 0.8867, 0.9548, 0.9932], ["O", 0.8846, 0.5342, 0.3331], ["O", 0.1206, 0.9712, 0.477], ["Ta", 0.9574, 0.18, 0.7166], ["Ge", 0.0749, 0.6481, 0.5276], ["O", 0.629, 0.3135, 0.622], ["O", 0.1746, 0.542, 0.531], ["Ta", 0.1463, 0.0006, 0.3071], ["Ge", 0.2927, 0.4764, 0.8665], ["O", 0.2318, 0.1559, 0.7851], ["Ta", 0.9202, 0.2085, 0.4398], ["O", 0.2906, 0.6118, 0.2598], ["O", 0.662, 0.0763, 0.9434], ["Ta", 0.3276, 0.507, 0.5732], ["O", 0.7322, 0.5644, 0.7403], ["O", 0.7065, 0.8824, 0.5537], ["Ta", 0.5446, 0.4394, 0.0052], ["O", 0.4472, 0.5304, 0.4517], ["O", 0.7921, 0.9867, 0.7693], ["O", 0.7584, 0.2225, 0.414], ["O", 0.2273, 0.8598, 0.3022], ["O", 0.8493, 0.4327, 0.8696], ["Ta", 0.0861, 0.9141, 0.623], ["Ge", 0.6268, 0.2188, 0.4897], ["O", 0.0254, 0.0313, 0.7325], ["Ta", 0.3426, 0.2408, 0.4174], ["O", 0.1078, 0.8603, 0.9555], ["Ge", 0.8203, 0.9557, 0.6168], ["O", 0.9405, 0.4406, 0.1009], ["Ta", 0.3521, 0.0809, 0.7063], ["Ge", 0.5038, 0.3263, 0.7384], ["O", 0.4707, 0.1819, 0.7571], ["Ge", 0.8227, 0.4024, 0.019], ["Ge", 0.5933, 0.9895, 0.1817], ["Ta", 0.22, 0.7416, 0.9908], ["O", 0.3338, 0.834, 0.0429], ["O", 0.2022, 0.004, 0.1257], ["O", 0.7092, 0.789, 0.8563], ["O", 0.0101, 0.2519, 0.5776], ["Ge", 0.8344, 0.5365, 0.4828], ["O", 0.127, 0.7145, 0.1325], ["O", 0.114, 0.7559, 0.6337], ["Ta", 0.7441, 0.9364, 0.9273], ["O", 0.815, 0.2451, 0.7409], ["O", 0.6199, 0.3777, 0.8309], ["O", 0.6644, 0.8961, 0.0795], ["O", 0.9326, 0.8641, 0.59], ["Ge", 0.977, 0.4428, 0.2514], ["O", 0.5426, 0.7595, 0.4633], ["O", 0.209, 0.3549, 0.0626], ["O", 0.2992, 0.1594, 0.9974], ["O", 0.191, 0.3742, 0.8375], ["O", 0.5525, 0.59, 0.9252], ["O", 0.3453, 0.6944, 0.5866], ["O", 0.2532, 0.1228, 0.3345], ["O", 0.4914, 0.7787, 0.7809], ["O", 0.2443, 0.9363, 0.6784], ["O", 0.3404, 0.1401, 0.5535], ["O", 0.4204, 0.3971, 0.8814], ["O", 0.8002, 0.2562, 0.0395], ["O", 0.3262, 0.3423, 0.2782]]}, "run_times": ["r²SCAN and HSE06 on the channel's crystal in our DFT code (8 atoms): 44 s on 16 vCPUs (Intel Xeon).", "melt, quench and vibrations of the glass with PET-MAD, 6 runs (99 atoms): 1,919 to 2,270 s each on 4 vCPUs (AMD EPYC).", "r²SCAN relaxation of the glass in our DFT code, 6 runs (99 atoms): 188 to 647 s each on 16 vCPUs (AMD EPYC, Intel Xeon).", "levels of the glass in our DFT code, once with HSE06 and twice with dielectric-dependent PBE0, 6 runs (99 atoms): 262 to 554 s each on 16 vCPUs (AMD EPYC, Intel Xeon).", "melt and quench of the insulator on the channel with PET-MAD, 10 runs (236 atoms): 739 to 1,341 s each on 16 vCPUs (AMD EPYC, Intel Xeon).", "r²SCAN relaxation of the stack in our DFT code, 10 runs (236 atoms): 302 to 1,204 s each on 16 vCPUs (AMD EPYC, Intel Xeon)."]}